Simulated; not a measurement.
{"material": "amorphous Y₀.₉La₀.₁O₁.₅ on Si₃Ge", "family": "amorphous insulators on silicon, germanium and other cubic channels", "design": {"channel": "Si3Ge", "host": "Y", "guest": "La", "share": 0.1, "nitrogen": 0}, "what": "one periodic stack of amorphous Y₀.₉La₀.₁O₁.₅ and Si₃Ge(001), with two interfaces", "formula": "La4Y40Ge24O82Si64", "method": "A stack is periodic, with two abrupt interfaces on Si₃Ge(001), and has no native oxide, interlayer, hydrogen or fixed charge. The insulator has just enough extra anions to take the electrons of the faces' cut bonds. The channel is an unstrained, ordered cell of eight atoms, and not a random alloy. The insulator was melted and quenched between the faces by the learned potential PET-MAD, with every mass set to 25 u, under restraints that keep the channel whole, its back bonds free of anions, the anions apart and the film unpolarised. Then r²SCAN relaxed it for up to about eight steps at one k-point, with the channel's inner planes held, and lined up the two sides by the potentials at their atoms. The insulator's edges are medians over 6 cells of the glass alone, which PET-MAD quenched and r²SCAN relaxed. They are from PBE0 with 1/ε∞ of exact exchange, in one snapshot of PET-MAD's zero-point and 300 K vibrations. The channel's edges are HSE06's at r²SCAN's lattice, with the valence edge raised as spin–orbit coupling raises r²SCAN's. The code is our DFT code, but for the channel's lattice and spin–orbit shift and the glass's ε∞, which are VASP's.", "check_against_measurements": {"summary": "This method failed its check, against internal photoemission from one group on 12 channels and photoemission from seven groups on silicon. Between channels, a change in the insulator's conduction edge over the channel's valence edge was 0.68 eV off (root mean square), where 0.5 was allowed and predicting no change gives 0.70. A change of insulator was 0.69 eV off for electrons, against 0.64, and 0.87 for holes, against 0.92. Without silica, both were about twice as far off as predicting no change. Against internal photoemission, the conduction edges of insulators other than silica lay 0.5 eV too low on silicon, on average, and 0.5 eV too high on germanium. Barriers for holes were 0.7 eV too high on average, and Al₂O₃'s and HfO₂'s on silicon 0.9 to 2.3 eV too high. Nine of the alloy channels weren't compared, SiGe among them. The channel's gap, which the barrier for electrons subtracts, is unchecked, as are the density, the permittivity and the bonds.", "properties": {}}, "caveats": ["The potential feels no long-range field, and it sets where the ions near the interface end up, and so the interface's dipole. Melting eight pairs again in r²SCAN moved their mean barriers by up to 0.7 eV, and the standard errors leave that out.", "A stack has a gap if r²SCAN gives it over 0.3 eV at its one k-point. The others are averaged in, and the mean is unsound if they are the majority.", "By our own rule, a cell is partly crystallised if its cations' strongest Bragg peak is over half a perfect crystal's. Glassy ones have 0.15 to 0.4 of it, and some lie between.", "The hybrid's gaps of these glasses can miss those of real films by about 2 eV either way. Silica's is 9.9 eV against a measured 8.9 (Afanas'ev and Stesmans, 2000)."], "against_photoemission": "This very pair wasn't compared. In the check's Y₂O₃ on Si, the insulator's conduction edge over the channel's valence edge is 0.13 eV below the median of 2 series of measurements (whose values span 0.4 eV), and the barrier for holes is 0.14 eV below the median of 2 series of measurements (whose values span 0.8 eV). This design may miss by another amount.", "this_stack": {"electron_barrier_ev": 1.416, "hole_barrier_ev": 3.231, "r2scan_gap_at_one_k_point_ev": 1.229}, "mean_of_all_stacks": {"electron_barrier_ev": 1.807, "hole_barrier_ev": 2.84, "percent_with_a_gap": 100.0}, "partly_crystallised": false, "strongest_bragg_peak_of_the_cations": 0.354, "mean_atom_of_the_channel_faces": {"bonds_to_insulator_anions": 2.062, "bonds_to_insulator_cations": 0.0, "bonds_along_the_face": 0.0, "share_with_under_four_bonds": 0.0}, "largest_force_left_ev_angstrom": 0.08, "quench_ps": 13.8, "structure_from_learned_potential": {"lattice_angstrom": [[10.99, 0.0, 0.0], [0.0, 10.99, 0.0], [0.0, 0.0, 31.764]], "sites_fractional": [["Si", 0.9637, 0.9926, 0.4304], ["Si", 0.2865, 0.2583, 0.4351], ["Si", 0.0386, 0.5102, 0.4327], ["Si", 0.2162, 0.7401, 0.4318], ["Si", 0.5435, 0.0214, 0.4329], ["Si", 0.7307, 0.2462, 0.4354], ["Si", 0.4592, 0.4975, 0.4364], ["Si", 0.7863, 0.7487, 0.434], ["Ge", 0.14, 0.3643, 0.3907], ["Si", 0.3934, 0.1245, 0.3911], ["Ge", 0.1128, 0.8826, 0.3894], ["Si", 0.3653, 0.6352, 0.39], ["Ge", 0.6141, 0.3863, 0.3946], ["Si", 0.8687, 0.1403, 0.3893], ["Ge", 0.6334, 0.8622, 0.3921], ["Si", 0.8905, 0.615, 0.3898], ["Si", 0.003, 0.2516, 0.3466], ["Ge", 0.2545, 0.0042, 0.3479], ["Si", 0.999, 0.749, 0.3451], ["Ge", 0.2516, 0.5016, 0.3453], ["Si", 0.5034, 0.2547, 0.3465], ["Ge", 0.7513, 0.0007, 0.3463], ["Si", 0.4999, 0.7498, 0.3471], ["Ge", 0.7497, 0.5002, 0.3479], ["Si", 0.1236, 0.1264, 0.3027], ["Si", 0.3764, 0.3736, 0.3027], ["Si", 0.1236, 0.6264, 0.3027], ["Si", 0.3764, 0.8736, 0.3027], ["Si", 0.6236, 0.1264, 0.3027], ["Si", 0.8764, 0.3736, 0.3027], ["Si", 0.6236, 0.6264, 0.3027], ["Si", 0.8764, 0.8736, 0.3027], ["Si", 0.9986, 0.0014, 0.2604], ["Si", 0.2514, 0.2486, 0.2604], ["Si", 0.9986, 0.5014, 0.2604], ["Si", 0.2514, 0.7486, 0.2604], ["Si", 0.4986, 0.0014, 0.2604], ["Si", 0.7514, 0.2486, 0.2604], ["Si", 0.4986, 0.5014, 0.2604], ["Si", 0.7514, 0.7486, 0.2604], ["Ge", 0.1236, 0.3736, 0.2172], ["Si", 0.3764, 0.1264, 0.2172], ["Ge", 0.1236, 0.8736, 0.2172], ["Si", 0.3764, 0.6264, 0.2172], ["Ge", 0.6236, 0.3736, 0.2172], ["Si", 0.8764, 0.1264, 0.2172], ["Ge", 0.6236, 0.8736, 0.2172], ["Si", 0.8764, 0.6264, 0.2172], ["Si", 0.9986, 0.2486, 0.173], ["Ge", 0.2514, 0.0014, 0.173], ["Si", 0.9986, 0.7486, 0.173], ["Ge", 0.2514, 0.5014, 0.173], ["Si", 0.4986, 0.2486, 0.173], ["Ge", 0.7514, 0.0014, 0.173], ["Si", 0.4986, 0.7486, 0.173], ["Ge", 0.7514, 0.5014, 0.173], ["Si", 0.1236, 0.1264, 0.1298], ["Si", 0.3764, 0.3736, 0.1298], ["Si", 0.1236, 0.6264, 0.1298], ["Si", 0.3764, 0.8736, 0.1298], ["Si", 0.6236, 0.1264, 0.1298], ["Si", 0.8764, 0.3736, 0.1298], ["Si", 0.6236, 0.6264, 0.1298], ["Si", 0.8764, 0.8736, 0.1298], ["Si", 0.0009, 0.9982, 0.0862], ["Si", 0.258, 0.2412, 0.0864], ["Si", 0.9981, 0.5004, 0.0871], ["Si", 0.2521, 0.75, 0.0847], ["Si", 0.5029, 0.9978, 0.0847], ["Si", 0.7539, 0.2453, 0.0861], ["Si", 0.4969, 0.5039, 0.0867], ["Si", 0.7492, 0.7511, 0.0877], ["Ge", 0.1165, 0.3592, 0.0468], ["Si", 0.384, 0.1227, 0.0378], ["Ge", 0.1185, 0.8672, 0.0398], ["Si", 0.3859, 0.6354, 0.0402], ["Ge", 0.6159, 0.3662, 0.0449], ["Si", 0.8792, 0.1209, 0.0415], ["Ge", 0.6063, 0.8484, 0.042], ["Si", 0.8795, 0.6333, 0.0444], ["Si", 0.0252, 0.2214, 0.9968], ["Ge", 0.2344, 0.008, 0.9953], ["Si", 0.9728, 0.7659, 0.9935], ["Ge", 0.2536, 0.4843, 0.0073], ["Si", 0.4832, 0.2743, 0.993], ["Ge", 0.7567, 0.969, 0.0037], ["Si", 0.5061, 0.6956, 0.9773], ["Ge", 0.7355, 0.5124, 0.0062], ["O", 0.7361, 0.5405, 0.7814], ["Y", 0.8638, 0.5031, 0.5239], ["O", 0.1896, 0.7848, 0.8691], ["O", 0.8264, 0.8686, 0.8687], ["O", 0.4137, 0.6271, 0.9428], ["Y", 0.2999, 0.4853, 0.7512], ["O", 0.7317, 0.3758, 0.8732], ["Y", 0.9173, 0.9106, 0.7048], ["O", 0.5459, 0.0387, 0.6072], ["O", 0.4158, 0.2651, 0.623], ["Y", 0.7084, 0.9273, 0.6172], ["O", 0.3204, 0.6263, 0.799], ["O", 0.1283, 0.127, 0.9812], ["O", 0.9245, 0.9372, 0.6337], ["Y", 0.6246, 0.6427, 0.5896], ["Y", 0.4368, 0.8036, 0.5049], ["Y", 0.3907, 0.2206, 0.754], ["O", 0.1886, 0.4986, 0.9557], ["O", 0.4328, 0.5426, 0.5874], ["Y", 0.6694, 0.0607, 0.7439], ["O", 0.8099, 0.7725, 0.7348], ["O", 0.2158, 0.1356, 0.7201], ["Y", 0.7287, 0.2319, 0.5443], ["Y", 0.1396, 0.3005, 0.8425], ["O", 0.2544, 0.8095, 0.4752], ["O", 0.3761, 0.3747, 0.4521], ["La", 0.7658, 0.2306, 0.9312], ["Y", 0.917, 0.6005, 0.7345], ["Y", 0.4337, 0.4553, 0.6522], ["O", 0.9632, 0.3216, 0.7996], ["Y", 0.16, 0.9736, 0.5156], ["O", 0.5318, 0.819, 0.9497], ["Y", 0.9793, 0.7555, 0.6013], ["O", 0.4874, 0.5584, 0.7122], ["Y", 0.2377, 0.2168, 0.6578], ["O", 0.345, 0.3415, 0.7009], ["O", 0.5604, 0.7468, 0.7773], ["O", 0.7725, 0.3048, 0.4796], ["O", 0.7989, 0.0409, 0.556], ["O", 0.7796, 0.6986, 0.4824], ["O", 0.7177, 0.0178, 0.6795], ["O", 0.0515, 0.4467, 0.8746], ["O", 0.5015, 0.4753, 0.8747], ["O", 0.2288, 0.5021, 0.6471], ["O", 0.1279, 0.1294, 0.5598], ["O", 0.6974, 0.949, 0.8008], ["Y", 0.5102, 0.5828, 0.8147], ["Y", 0.877, 0.4697, 0.8334], ["Y", 0.1677, 0.6792, 0.6779], ["O", 0.7187, 0.1112, 0.8731], ["Y", 0.7519, 0.7558, 0.8049], ["O", 0.6454, 0.1251, 0.4456], ["Y", 0.982, 0.7524, 0.8773], ["O", 0.0289, 0.8937, 0.8213], ["La", 0.8681, 0.4003, 0.6364], ["O", 0.7913, 0.4511, 0.9579], ["O", 0.0212, 0.8611, 0.543], ["O", 0.9966, 0.035, 0.4778], ["O", 0.7882, 0.7668, 0.5743], ["O", 0.4846, 0.9581, 0.7302], ["O", 0.5907, 0.231, 0.7203], ["O", 0.4865, 0.3948, 0.7829], ["Y", 0.8469, 0.8846, 0.5176], ["Y", 0.6712, 0.5527, 0.9053], ["O", 0.9717, 0.2882, 0.9555], ["O", 0.6907, 0.4694, 0.5553], ["Y", 0.2056, 0.5487, 0.5836], ["O", 0.2644, 0.9475, 0.9452], ["O", 0.1269, 0.586, 0.7386], ["O", 0.0051, 0.4456, 0.4772], ["O", 0.3487, 0.7806, 0.6804], ["La", 0.5375, 0.2632, 0.8532], ["O", 0.453, 0.9269, 0.8707], ["Y", 0.6412, 0.4262, 0.7306], ["O", 0.5127, 0.7789, 0.5642], ["Y", 0.3513, 0.8056, 0.9121], ["O", 0.2246, 0.1887, 0.4747], ["O", 0.528, 0.2413, 0.5382], ["O", 0.9585, 0.6549, 0.8071], ["Y", 0.2812, 0.95, 0.7144], ["O", 0.5049, 0.9603, 0.4766], ["O", 0.1928, 0.7398, 0.6078], ["Y", 0.3708, 0.8543, 0.6132], ["O", 0.3715, 0.374, 0.9855], ["O", 0.108, 0.842, 0.721], ["O", 0.2963, 0.0268, 0.6418], ["O", 0.0158, 0.7, 0.9504], ["O", 0.0304, 0.2427, 0.6506], ["O", 0.6393, 0.4107, 0.657], ["Y", 0.8798, 0.0334, 0.8291], ["O", 0.8655, 0.8789, 0.4425], ["Y", 0.3518, 0.4362, 0.9177], ["Y", 0.4815, 0.9202, 0.8025], ["O", 0.1279, 0.6257, 0.4449], ["O", 0.4806, 0.5694, 0.4812], ["O", 0.8867, 0.0728, 0.7514], ["O", 0.6269, 0.6984, 0.8595], ["O", 0.3337, 0.9412, 0.5483], ["O", 0.5054, 0.1245, 0.7989], ["O", 0.6305, 0.6113, 0.9755], ["O", 0.968, 0.6696, 0.667], ["Y", 0.651, 0.9226, 0.8982], ["O", 0.2549, 0.3962, 0.5416], ["O", 0.3217, 0.2888, 0.874], ["O", 0.8621, 0.5961, 0.8895], ["O", 0.7075, 0.0323, 0.955], ["O", 0.0572, 0.1226, 0.8515], ["O", 0.9968, 0.5635, 0.5725], ["Y", 0.5359, 0.7582, 0.7084], ["O", 0.223, 0.3209, 0.7798], ["O", 0.8637, 0.4165, 0.7095], ["O", 0.9228, 0.314, 0.5538], ["O", 0.2781, 0.9201, 0.7889], ["O", 0.6084, 0.7654, 0.6443], ["O", 0.8719, 0.8676, 0.9804], ["La", 0.0142, 0.247, 0.7388], ["Y", 0.6049, 0.1967, 0.6512], ["Y", 0.101, 0.2917, 0.5191], ["O", 0.5431, 0.2685, 0.946], ["Y", 0.4033, 0.1239, 0.5727], ["O", 0.7749, 0.2221, 0.6158], ["Y", 0.991, 0.4919, 0.9363], ["Y", 0.4572, 0.4227, 0.5326], ["Y", 0.1896, 0.9788, 0.8482], ["Y", 0.9594, 0.1152, 0.6001], ["Y", 0.1512, 0.7434, 0.7902]]}, "structure_after_r2scan": {"lattice_angstrom": [[10.99, 0.0, 0.0], [0.0, 10.99, 0.0], [0.0, 0.0, 31.764]], "sites_fractional": [["Si", 0.9635, 0.9962, 0.4317], ["Si", 0.2862, 0.2578, 0.4356], ["Si", 0.0354, 0.508, 0.4331], ["Si", 0.2118, 0.7372, 0.4327], ["Si", 0.5456, 0.0204, 0.435], ["Si", 0.7276, 0.2482, 0.4364], ["Si", 0.4586, 0.4987, 0.4363], ["Si", 0.7889, 0.7525, 0.4336], ["Ge", 0.1378, 0.3626, 0.3915], ["Si", 0.3947, 0.1234, 0.3925], ["Ge", 0.1115, 0.8834, 0.3907], ["Si", 0.3642, 0.6366, 0.3908], ["Ge", 0.6127, 0.3871, 0.3948], ["Si", 0.8671, 0.1416, 0.3904], ["Ge", 0.6337, 0.8635, 0.3928], ["Si", 0.891, 0.6166, 0.39], ["Si", 0.0016, 0.2506, 0.3466], ["Ge", 0.255, 0.004, 0.3483], ["Si", 0.9998, 0.7499, 0.3451], ["Ge", 0.2508, 0.5009, 0.3458], ["Si", 0.5025, 0.2536, 0.3467], ["Ge", 0.7519, 0.0012, 0.3465], ["Si", 0.4998, 0.75, 0.3473], ["Ge", 0.7499, 0.5009, 0.3477], ["Si", 0.1236, 0.1264, 0.3027], ["Si", 0.3764, 0.3736, 0.3027], ["Si", 0.1236, 0.6264, 0.3027], ["Si", 0.3764, 0.8736, 0.3027], ["Si", 0.6236, 0.1264, 0.3027], ["Si", 0.8764, 0.3736, 0.3027], ["Si", 0.6236, 0.6264, 0.3027], ["Si", 0.8764, 0.8736, 0.3027], ["Si", 0.9986, 0.0014, 0.2604], ["Si", 0.2514, 0.2486, 0.2604], ["Si", 0.9986, 0.5014, 0.2604], ["Si", 0.2514, 0.7486, 0.2604], ["Si", 0.4986, 0.0014, 0.2604], ["Si", 0.7514, 0.2486, 0.2604], ["Si", 0.4986, 0.5014, 0.2604], ["Si", 0.7514, 0.7486, 0.2604], ["Ge", 0.1236, 0.3736, 0.2172], ["Si", 0.3764, 0.1264, 0.2172], ["Ge", 0.1236, 0.8736, 0.2172], ["Si", 0.3764, 0.6264, 0.2172], ["Ge", 0.6236, 0.3736, 0.2172], ["Si", 0.8764, 0.1264, 0.2172], ["Ge", 0.6236, 0.8736, 0.2172], ["Si", 0.8764, 0.6264, 0.2172], ["Si", 0.9986, 0.2486, 0.173], ["Ge", 0.2514, 0.0014, 0.173], ["Si", 0.9986, 0.7486, 0.173], ["Ge", 0.2514, 0.5014, 0.173], ["Si", 0.4986, 0.2486, 0.173], ["Ge", 0.7514, 0.0014, 0.173], ["Si", 0.4986, 0.7486, 0.173], ["Ge", 0.7514, 0.5014, 0.173], ["Si", 0.1236, 0.1264, 0.1298], ["Si", 0.3764, 0.3736, 0.1298], ["Si", 0.1236, 0.6264, 0.1298], ["Si", 0.3764, 0.8736, 0.1298], ["Si", 0.6236, 0.1264, 0.1298], ["Si", 0.8764, 0.3736, 0.1298], ["Si", 0.6236, 0.6264, 0.1298], ["Si", 0.8764, 0.8736, 0.1298], ["Si", 0.9989, 0.9987, 0.0867], ["Si", 0.2556, 0.2432, 0.0869], ["Si", 0.9964, 0.5011, 0.0874], ["Si", 0.2505, 0.751, 0.0851], ["Si", 0.5021, 0.9984, 0.085], ["Si", 0.7514, 0.2474, 0.0865], ["Si", 0.4947, 0.5051, 0.0869], ["Si", 0.7471, 0.753, 0.0878], ["Ge", 0.1116, 0.3584, 0.0475], ["Si", 0.3804, 0.1242, 0.039], ["Ge", 0.1149, 0.8668, 0.0406], ["Si", 0.38, 0.6345, 0.0399], ["Ge", 0.612, 0.3666, 0.0451], ["Si", 0.8749, 0.1218, 0.0427], ["Ge", 0.6035, 0.8495, 0.0412], ["Si", 0.8751, 0.6319, 0.0446], ["Si", 0.0186, 0.2216, 0.9987], ["Ge", 0.2291, 0.0113, 0.9981], ["Si", 0.9677, 0.7658, 0.9948], ["Ge", 0.2476, 0.4831, 0.0085], ["Si", 0.4761, 0.2756, 0.9945], ["Ge", 0.7547, 0.9713, 0.0047], ["Si", 0.4965, 0.6954, 0.9782], ["Ge", 0.7281, 0.5134, 0.0067], ["O", 0.722, 0.538, 0.7793], ["Y", 0.8516, 0.515, 0.5208], ["O", 0.172, 0.7903, 0.8708], ["O", 0.8102, 0.87, 0.8694], ["O", 0.4045, 0.6269, 0.9427], ["Y", 0.2831, 0.4828, 0.7509], ["O", 0.7169, 0.3763, 0.8733], ["Y", 0.8984, 0.9141, 0.7055], ["O", 0.5253, 0.0321, 0.6082], ["O", 0.3947, 0.2576, 0.6232], ["Y", 0.6898, 0.922, 0.6178], ["O", 0.3029, 0.623, 0.7993], ["O", 0.1215, 0.1273, 0.9825], ["O", 0.9051, 0.9314, 0.6345], ["Y", 0.6081, 0.6323, 0.5913], ["Y", 0.4297, 0.8022, 0.5058], ["Y", 0.3713, 0.2182, 0.7537], ["O", 0.1771, 0.4984, 0.9577], ["O", 0.4175, 0.5331, 0.5853], ["Y", 0.6477, 0.0576, 0.7436], ["O", 0.7992, 0.77, 0.7346], ["O", 0.196, 0.1308, 0.7202], ["Y", 0.7172, 0.235, 0.5447], ["Y", 0.1225, 0.2994, 0.8422], ["O", 0.2465, 0.8045, 0.4773], ["O", 0.3737, 0.3768, 0.4527], ["La", 0.7561, 0.231, 0.9313], ["Y", 0.8994, 0.5944, 0.7334], ["Y", 0.4115, 0.4483, 0.6511], ["O", 0.951, 0.3304, 0.7981], ["Y", 0.1473, 0.9645, 0.5177], ["O", 0.5223, 0.818, 0.9499], ["Y", 0.9604, 0.7522, 0.6018], ["O", 0.4649, 0.5538, 0.7117], ["Y", 0.2178, 0.2083, 0.6572], ["O", 0.3222, 0.3378, 0.7003], ["O", 0.543, 0.7425, 0.777], ["O", 0.7655, 0.3116, 0.4807], ["O", 0.7797, 0.0391, 0.5568], ["O", 0.777, 0.6962, 0.4817], ["O", 0.6996, 0.0117, 0.6801], ["O", 0.0361, 0.4431, 0.8758], ["O", 0.485, 0.4721, 0.8751], ["O", 0.21, 0.5009, 0.645], ["O", 0.1238, 0.123, 0.5613], ["O", 0.6788, 0.9455, 0.8003], ["Y", 0.4943, 0.5777, 0.8146], ["Y", 0.8617, 0.4714, 0.8341], ["Y", 0.1487, 0.674, 0.6769], ["O", 0.7, 0.1114, 0.8729], ["Y", 0.7354, 0.7525, 0.8038], ["O", 0.6444, 0.1269, 0.4489], ["Y", 0.9654, 0.7536, 0.8782], ["O", 0.0095, 0.8911, 0.8202], ["La", 0.8533, 0.3994, 0.6326], ["O", 0.7807, 0.4504, 0.9582], ["O", 0.9994, 0.8645, 0.5445], ["O", 0.0015, 0.049, 0.4777], ["O", 0.7696, 0.7626, 0.5743], ["O", 0.4654, 0.9529, 0.7305], ["O", 0.5709, 0.2274, 0.7194], ["O", 0.4705, 0.3918, 0.782], ["Y", 0.8244, 0.8823, 0.5193], ["Y", 0.6559, 0.5508, 0.9058], ["O", 0.9619, 0.2888, 0.9578], ["O", 0.7087, 0.4657, 0.5633], ["Y", 0.186, 0.5484, 0.5817], ["O", 0.261, 0.9466, 0.949], ["O", 0.11, 0.5834, 0.7384], ["O", 0.9963, 0.444, 0.4775], ["O", 0.3291, 0.7758, 0.6805], ["La", 0.5197, 0.2601, 0.8538], ["O", 0.4418, 0.9221, 0.871], ["Y", 0.6229, 0.4233, 0.7288], ["O", 0.4967, 0.7711, 0.5659], ["Y", 0.3378, 0.8064, 0.9132], ["O", 0.2312, 0.1907, 0.4768], ["O", 0.5146, 0.2453, 0.5407], ["O", 0.942, 0.6529, 0.8078], ["Y", 0.261, 0.945, 0.7144], ["O", 0.5128, 0.9551, 0.4791], ["O", 0.174, 0.7385, 0.6075], ["Y", 0.3552, 0.8515, 0.6137], ["O", 0.3655, 0.3752, 0.9854], ["O", 0.0877, 0.8368, 0.7204], ["O", 0.2771, 0.0191, 0.643], ["O", 0.0077, 0.7014, 0.9509], ["O", 0.0127, 0.2345, 0.6514], ["O", 0.6148, 0.408, 0.6562], ["Y", 0.8602, 0.0314, 0.8284], ["O", 0.8663, 0.8824, 0.446], ["Y", 0.334, 0.4366, 0.9178], ["Y", 0.4638, 0.916, 0.8028], ["O", 0.1268, 0.6208, 0.4467], ["O", 0.4789, 0.5664, 0.4823], ["O", 0.8663, 0.0735, 0.7522], ["O", 0.6164, 0.6884, 0.8577], ["O", 0.3234, 0.9366, 0.5486], ["O", 0.4836, 0.1208, 0.7994], ["O", 0.6214, 0.6107, 0.9764], ["O", 0.951, 0.653, 0.6648], ["Y", 0.6371, 0.9263, 0.8994], ["O", 0.2301, 0.3929, 0.5408], ["O", 0.3046, 0.2873, 0.8743], ["O", 0.8494, 0.5963, 0.8911], ["O", 0.7038, 0.0322, 0.9556], ["O", 0.0376, 0.122, 0.8499], ["O", 0.9813, 0.5631, 0.5711], ["Y", 0.5142, 0.753, 0.7085], ["O", 0.2088, 0.3182, 0.78], ["O", 0.8442, 0.4122, 0.7075], ["O", 0.9179, 0.2925, 0.5566], ["O", 0.2601, 0.914, 0.7883], ["O", 0.5938, 0.7569, 0.6454], ["O", 0.869, 0.8696, 0.982], ["La", 0.9943, 0.2473, 0.7374], ["Y", 0.5863, 0.1945, 0.6502], ["Y", 0.0834, 0.278, 0.5165], ["O", 0.5372, 0.2626, 0.9479], ["Y", 0.3873, 0.1208, 0.5716], ["O", 0.7571, 0.2176, 0.6161], ["Y", 0.9791, 0.4932, 0.9376], ["Y", 0.4242, 0.415, 0.5294], ["Y", 0.1687, 0.977, 0.846], ["Y", 0.9448, 0.1125, 0.5987], ["Y", 0.1316, 0.7389, 0.7896]]}, "definitions": "The barrier for holes is the channel's valence edge less the insulator's, and that for electrons is the insulator's conduction edge less the channel's. By our own rule, the glass's valence edge passes over one filled level for every 20 anions, which in oxides usually puts it 0.2 to 0.7 eV under the highest, and with nitrogen can put it further. Its conduction edge passes over up to as many empty levels that are spread over fewer than ten atoms.", "run_times": ["r²SCAN and HSE06 on the channel's crystal in our DFT code (8 atoms): 120 s on 16 vCPUs (Intel Xeon).", "melt, quench and vibrations of the glass with PET-MAD, 6 runs (100 atoms): 885 to 1,551 s each on 4 vCPUs (AMD EPYC, Intel Xeon).", "r²SCAN relaxation of the glass in our DFT code, 6 runs (100 atoms): 104 to 495 s each on 16 vCPUs (AMD EPYC, Intel Xeon).", "levels of the glass in our DFT code, once with HSE06 and twice with dielectric-dependent PBE0, 6 runs (100 atoms): 211 to 516 s each on 16 vCPUs (AMD EPYC, Intel Xeon).", "melt and quench of the insulator on the channel with PET-MAD, 10 runs (214 atoms): 561 to 1,478 s each on 16 vCPUs (AMD EPYC, Intel Xeon).", "r²SCAN relaxation of the stack in our DFT code, 10 runs (214 atoms): 145 to 557 s each on 16 vCPUs (AMD EPYC, Intel Xeon)."]}